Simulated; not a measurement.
{"formula": "Li2BaSiO4", "space_group": "P6_3cm", "property": "electric field gradients and quadrupole couplings", "method": {"name": "r²SCAN", "program": "dft", "known_error": "In our tests on 74 crystals, 83 quadrupole couplings of various elements lay typically 10% from the measured ones, and within 25% four times in five, though small ones can be far off."}, "notes": ["The gradients are for atoms at rest. Vzz is the tensor's principal value of largest size. A coupling is the size of eQVzz/h, for the isotope's tabulated quadrupole moment Q (Stone, IAEA, INDC(NDS)-0833, 2021). A site's number counts its element's sites in the structure's order.", "The remaining notes are on the crystal's structure and ground state.", "The gap in r²SCAN is typically 20 to 30% too narrow, by our tests."], "values": {"sites": {"Li1": {"Vzz_1e21_V_per_m2": 0.144, "asymmetry": 0.18, "Vzz_axis": "at 75° to its shortest bond (to O)", "isotope": "7Li", "quadrupole_coupling_size_MHz": 0.14, "highest_NQR_line_MHz": 0.07}, "Li2": {"Vzz_1e21_V_per_m2": 0.32, "asymmetry": 0.02, "Vzz_axis": "at 89° to its shortest bond (to O)", "isotope": "7Li", "quadrupole_coupling_size_MHz": 0.314, "highest_NQR_line_MHz": 0.157}, "Ba": {"Vzz_1e21_V_per_m2": -19.3, "asymmetry": 0.75, "isotope": "137Ba", "quadrupole_coupling_size_MHz": 110, "highest_NQR_line_MHz": 60.2}, "Si1": {"Vzz_1e21_V_per_m2": 1.54, "asymmetry": 0.0}, "Si2": {"Vzz_1e21_V_per_m2": -0.116, "asymmetry": 0.0}, "O1": {"Vzz_1e21_V_per_m2": 4.05, "asymmetry": 0.0, "isotope": "17O", "quadrupole_coupling_size_MHz": 2.5, "highest_NQR_line_MHz": 0.751}, "O2": {"Vzz_1e21_V_per_m2": 4.08, "asymmetry": 0.0, "isotope": "17O", "quadrupole_coupling_size_MHz": 2.53, "highest_NQR_line_MHz": 0.758}, "O3": {"Vzz_1e21_V_per_m2": 3.88, "asymmetry": 0.09, "isotope": "17O", "quadrupole_coupling_size_MHz": 2.4, "highest_NQR_line_MHz": 0.719}, "O4": {"Vzz_1e21_V_per_m2": 4.16, "asymmetry": 0.3, "isotope": "17O", "quadrupole_coupling_size_MHz": 2.57, "highest_NQR_line_MHz": 0.759}}}, "structure": {"cell": {"a": 8.101, "c": 10.581}, "sites": [["Li", "6c", 0.2262, 0, 0], ["Li", "6c", 0.2671, 0, 0.3615], ["Ba", "6c", 0.4265, 0, 0.6486], ["Si", "2a", 0, 0, 0.2327], ["Si", "4b", "1/3", "2/3", 0.4022], ["O", "2a", 0, 0, 0.391], ["O", "4b", "1/3", "2/3", 0.2481], ["O", "6c", 0.1926, 0, 0.1859], ["O", "12d", 0.2241, 0.4462, 0.9529]], "relaxed_in": "r²SCAN", "starting_structure": "a measured one from the Crystallography Open Database"}, "ground_state": {"method": "r²SCAN", "program": "dft", "energy_above_hull_meV_per_atom": 0, "magnetic_order": "none"}, "run_times": {"this_property": ["r²SCAN single point with electric field gradients (48 atoms, 100 k-points): 11 s on 16 vCPUs (AMD EPYC)."]}}